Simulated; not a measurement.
{"formula": "Rb3P6N11", "space_group": "P4_132", "property": "spin–orbit splittings at the band edges", "method": {"name": "r²SCAN with spin–orbit coupling", "program": "dft", "known_error": "In our tests on 11 semiconductors with no atom heavier than tellurium, r²SCAN's split-off energies were typically 5% under the measured ones (in Carrier and Wei, arXiv:cond-mat/0403409), while its gaps are usually too narrow, and its spin splittings have had only one test against measurement (Sakano et al., arXiv:1205.3005)."}, "notes": ["The bands, and so the gap, were made self-consistent with spin–orbit coupling, with no atom moved.", "The remaining notes are on the crystal's structure and ground state.", "The gap in r²SCAN is typically 20 to 30% too narrow, by our tests."], "values": {"r²SCAN_gap_without_the_coupling_eV": 4.5, "r²SCAN_gap_with_the_coupling_eV": 4.5, "valence_top_at": "Γ", "conduction_bottom_at": "Γ", "valence_spin_splitting_meV": 0, "valence_spin_splitting_coefficient_α_eV_Å": "under 0.05", "conduction_spin_splitting_meV": 0, "conduction_spin_splitting_coefficient_α_eV_Å": "under 0.05"}, "structure": {"cell": {"a": 10.525}, "sites": [["Rb", "4a", 0.375, 0.375, 0.375], ["Rb", "8c", 0.7619, 0.7619, 0.7619], ["P", "24e", 0.0405, 0.8206, 0.5475], ["N", "8c", 0.1994, 0.1994, 0.1994], ["N", "12d", 0.125, 0.1914, 0.4414], ["N", "24e", 0.0109, 0.3466, 0.2767]], "relaxed_in": "r²SCAN", "starting_structure": "a calculated one from the Materials Project"}, "ground_state": {"method": "r²SCAN", "program": "dft", "energy_above_hull_meV_per_atom": 0, "magnetic_order": "none"}, "notes_on_the_results": {"notes": ["Without the coupling, neither edge is a threefold level that lies clear of the other bands, so no split-off energy is given.", "Spins at the valence edge: the band's two branches lie within 1 meV of each other. Near Γ they have no splitting that is linear in k, or one with a coefficient under 0.05 eV Å.", "Spins at the conduction edge: the band's two branches lie within 1 meV of each other. Near Γ they have no splitting that is linear in k, or one with a coefficient under 0.05 eV Å."]}, "run_times": {"this_property": ["r²SCAN+SOC single point with band energies (80 atoms, 3×3×3 k-mesh, with a search for the band edges over many further k-points): 6.3 min on 16 vCPUs (AMD EPYC)."]}}